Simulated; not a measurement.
{"formula": "Sc7Fe2Se2", "space_group": "Imm2", "property": "electric field gradients and quadrupole couplings", "method": {"name": "r²SCAN", "program": "dft", "known_error": "In our tests on 74 crystals, none a known magnet or with a U, 83 quadrupole couplings lay typically 10% from the measured ones, but small ones can be far off, and in four salts with nearly degenerate d orbitals Fe's Mössbauer splittings were mostly 1.6 to 3 times too large."}, "notes": ["The gradients are for atoms at rest. Vzz is the tensor's principal value of largest size. A coupling is the size of eQVzz/h, for the isotope's tabulated quadrupole moment Q (Stone, IAEA, INDC(NDS)-0833, 2021). A site's number counts its element's sites in the structure's order.", "The gradients are those of the magnetic state, whose order, uneven filling of the orbitals or slight distortion can give a site a gradient or an asymmetry that the structure's symmetry forbids. Where it makes a site's atoms differ, the largest is given. An NQR line leaves out the hyperfine field of that order, which would split it.", "The remaining notes are on the crystal's structure and ground state.", "r²SCAN can give a metal moments that are too large, or that the real one lacks, and can choose the wrong order."], "caution": "Some of these results are doubtful; see the notes after them.", "structure": {"cell": {"a": 3.658, "b": 14.051, "c": 8.565}, "sites": [["Sc", "2a", 0, 0, 0], ["Sc", "4d", 0, 0.1275, 0.4063], ["Sc", "4d", 0, 0.3143, 0.627], ["Sc", "4d", 0, 0.3587, 0.2487], ["Fe", "4d", 0, 0.233, 0.9294], ["Se", "2a", 0, 0, 0.6567], ["Se", "2b", 0, 0.5, 0.7521]], "relaxed_in": "r²SCAN", "starting_structure": "a guess, made by putting other elements into a known structure and scaling its cell"}, "values": {"sites": {"Sc1": {"Vzz_1e21_V_per_m2": -4.02, "asymmetry": 0.16, "Vzz_axis": "along b", "isotope": "45Sc", "quadrupole_coupling_size_MHz": 21.4, "highest_NQR_line_MHz": 4.57}, "Sc2": {"Vzz_1e21_V_per_m2": 1.96, "asymmetry": 0.81, "Vzz_axis": "along c", "isotope": "45Sc", "quadrupole_coupling_size_MHz": 10.4, "highest_NQR_line_MHz": 2.07}, "Sc3": {"Vzz_1e21_V_per_m2": 1.73, "asymmetry": 0.42, "Vzz_axis": "towards a neighbouring Se", "isotope": "45Sc", "quadrupole_coupling_size_MHz": 9.18, "highest_NQR_line_MHz": 1.93}, "Sc4": {"Vzz_1e21_V_per_m2": 0.82, "asymmetry": 0.74, "Vzz_axis": "at 72° to its shortest bond (to Fe)", "isotope": "45Sc", "quadrupole_coupling_size_MHz": 4.37, "highest_NQR_line_MHz": 0.882}, "Fe": {"Vzz_1e21_V_per_m2": -4.51, "asymmetry": 0.06}, "Se1": {"Vzz_1e21_V_per_m2": -5.53, "asymmetry": 0.71}, "Se2": {"Vzz_1e21_V_per_m2": 1.8, "asymmetry": 0.68}}}, "ground_state": {"method": "r²SCAN", "program": "dft", "energy_above_hull_meV_per_atom": 35, "magnetic_order": "antiferromagnetic"}, "notes_on_the_results": {"notes": ["At Fe, Se1 and Se2, a coarser mesh of k-points may change the gradient by up to a quarter, or by 0.04 × 10²¹ V/m² where it is small.", "Where the asymmetry is near 1, Vzz's sign and axis say little."]}, "run_times": {"this_property": ["r²SCAN single point with electric field gradients, 2 runs (22 atoms, spin-polarised): 3.8 min (210 k-points) and 6.3 min (468 k-points) on 16 vCPUs (AMD EPYC)."]}}